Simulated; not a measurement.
{"formula": "HfCoSi", "space_group": "Pnma", "property": "plasma frequency and Fermi velocity", "method": {"name": "r²SCAN", "program": "The DFT code and BoltzTraP2 26.3.1", "known_error": "In our tests on 28 metals, its plasma frequencies missed the measured ones by 13% in the median and were mostly too high, most of all in the magnets Fe and FeSn, at 1.7 and 2.6 times the measured."}, "notes": ["BoltzTraP2 interpolated the bands from 528 irreducible k-points. The sums over the Fermi surface are at 300 K, without spin–orbit coupling. The plasma frequency is Drude's, unscreened. All electrons are taken to have one mean free path λ, which isn't calculated. Correlations that make electrons heavier are left out.", "These are the figures of the magnetic order that is given, and can change much with that order.", "The remaining notes are on the crystal's structure and ground state.", "r²SCAN can give a metal moments that are too large, or that the real one lacks, and can choose the wrong order."], "structure": {"cell": {"a": 6.351, "b": 3.86, "c": 7.017}, "sites": [["Hf", "4c", 0.0041, 0.25, 0.1941], ["Co", "4c", 0.1508, 0.25, 0.5649], ["Si", "4c", 0.2834, 0.25, 0.8924]], "relaxed_in": "r²SCAN", "starting_structure": "a calculated one from the Materials Project"}, "values": {"plasma_frequency_eV": 1.83, "rms_fermi_velocity_1e5_m_per_s": 2.12, "resistivity_times_mean_free_path_1e-16_ohm_m2": 33.5, "lowest_plasma_frequency_eV": 1.79, "highest_plasma_frequency_eV": 1.88, "resistivity_times_mean_free_path_along_best_axis_1e-16_ohm_m2": 31.0, "resistivity_times_mean_free_path_along_worst_axis_1e-16_ohm_m2": 35.7, "spin_polarisation_of_current_percent": -11}, "ground_state": {"method": "r²SCAN", "program": "dft", "energy_above_hull_meV_per_atom": 0, "magnetic_order": "ferromagnetic"}, "notes_on_the_results": {"notes": ["The plasma frequency is 1.88 eV along c, 1.83 along b and 1.79 along a, with a root mean square of 1.83.", "The resistivity times λ is 31.0 × 10⁻¹⁶ Ω m² along b, 34.2 along c and 35.7 along a, with a harmonic mean of 33.5.", "The mean plasma frequency is 1.22 eV for the majority spin and 1.36 eV for the minority spin, which add in squares. In these sums the two spins have 0.24 and 0.16 states per eV and atom, with root-mean-square velocities of 1.84 and 2.49 × 10⁵ m/s. With one relaxation time, the current's spin polarisation is 11%, in favour of the minority spin."]}, "run_times": {"this_property": ["r²SCAN single point with band energies, 5 runs (12 atoms, 512 k-points, spin-polarised): from 27 s (bands at 90 k-points) to 53 s (bands at 528 k-points) on 16 vCPUs (AMD EPYC), summing to 3.3 min.", "BoltzTraP2, band interpolation and Boltzmann transport, 3 runs (12 atoms, 13 bands): from 4 s (90 irreducible k-points) to 7 s (528 irreducible k-points) on 4 vCPUs (AMD EPYC), summing to 15 s.", "Together these used 54 vCPU-minutes."]}}